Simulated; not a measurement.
{"formula": "WMnPd14", "space_group": "P4/mmm", "property": "magnetic ground state among collinear orders", "method": {"name": "r²SCAN", "program": "dft", "known_error": "On metals of V to Ni other than oxides and halides in our tests, it told rightly whether a magnet has a net moment or is an antiferromagnet in 82 of 96, made strong magnets' net moments 14% too large on average, and gave moments to 13 of 22 that have no magnetic order. Its competing phases and elements may have used any of our builds. Put on one zero, their energies agreed within 0.13 meV per atom in nine of ten, but about one magnetic run in fifty ended in another state."}, "notes": ["The moments are spins alone, and a site's is that within a sphere whose radius is about 0.4 of its atom's shortest bond.", "A label such as Pd1 counts that element's sites, in the structure's order.", "The values with spin–orbit coupling rest on a further run, with no atom moved and the spins started along c. All the others leave it out.", "Moments that are too large can reverse the polarisation's sign, as they do in iron.", "In our tests r²SCAN made most magnetic metals' net moments too large, a few by over half. A weak moment can be several times too large, and even a large one may not be real."], "caution": "Some of these results are doubtful; see the notes after them.", "structure": {"cell": {"a": 5.545, "c": 7.744}, "sites": [["W", "1a", 0, 0, 0], ["Mn", "1c", 0.5, 0.5, 0], ["Pd", "1b", 0, 0, 0.5], ["Pd", "1d", 0.5, 0.5, 0.5], ["Pd", "2e", 0, 0.5, 0.5], ["Pd", "2f", 0, 0.5, 0], ["Pd", "8r", 0.2476, 0.2476, 0.2418]], "relaxed_in": "r²SCAN", "starting_structure": "a calculated one from the Alexandria database"}, "values": {"magnetic_order": "ferromagnetic", "kind_of_order_is_decided_in_this_method": true, "net_moment_μB_per_formula_unit": 4.63, "magnetisation_T": 0.23, "site_moments_μB": {"W": -0.15, "Mn": 4.15, "Pd1": -0.11, "Pd2": 0.06, "Pd3": 0.08, "Pd4": 0.08, "Pd5": 0.05}, "spin_polarisation_at_fermi_level_percent": -16, "with_spin_orbit": {"sizes_of_spin_moments_μB": {"Mn": 4.16}, "net_spin_moment_μB_per_formula_unit": 4.66}, "without_it_on_the_same_k_points": {"sizes_of_spin_moments_μB": {"Mn": 4.16}, "net_spin_moment_μB_per_formula_unit": 4.69}, "list_of_orders": [{"order": "parallel spins", "energy_meV_per_magnetic_atom": 0}, {"order": "spins opposed in none of the Mn–Mn pairs at 5.55 Å and all at 7.74 Å", "energy_meV_per_magnetic_atom": 4.0}, {"order": "spins opposed in 1/4 of the Mn–Mn pairs at 5.55 Å and none at 7.74 Å", "energy_meV_per_magnetic_atom": 16.0}, {"order": "spins opposed in all of the Mn–Mn pairs at 5.55 Å and none at 7.74 Å", "energy_meV_per_magnetic_atom": 18.7}]}, "ground_state": {"method": "r²SCAN", "program": "dft", "energy_above_hull_meV_per_atom": 24}, "notes_on_the_results": {"notes": ["By their coarse meshes of k-points, the list's energies can be several meV off.", "The polarisation is averaged over about 0.1 eV, and is negative since it favours the minority spin.", "This is the lowest state found from seven collinear starts. The list's distances and energies, per Mn, are from rougher runs with fewer k-points, on the structure relaxed from parallel spins. With the full k-points, and relaxed only where that promised a gain, the best other state lies 8.1 meV per Mn higher. The list leaves out further states, from +26 up."]}}